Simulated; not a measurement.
{"formula": "Sc4Ir2Au", "space_group": "R-3m", "property": "Mössbauer parameters", "of": {"nucleus": "197Au"}, "method": {"name": "r²SCAN", "program": "dft", "known_error": "Those of linear gold(I) were 11 to 38% too small, and those of square-planar gold(III) up to 1.9 mm/s off, most of all where the measured one is near zero."}, "notes": ["Spin–orbit coupling is left out, which can move the gradients at and beside Ir and Au. In our tests it moved some heavy elements' by next to nothing, and Bi's in Bi₂Se₃ by over half.", "The line was fitted to shifts from −1.47 to +2.45 mm/s, so one outside that range may be further off."], "structure": {"cell": {"a": 4.586, "c": 22.172}, "sites": [["Sc", "6c", 0, 0, 0.1299], ["Sc", "6c", 0, 0, 0.3815], ["Ir", "6c", 0, 0, 0.2515], ["Au", "3a", 0, 0, 0]], "relaxed_in": "r²SCAN", "starting_structure": "a calculated one from the Alexandria database"}, "values": {"sites": {"Au": {"isomer_shift_mm_per_s": null, "quadrupole_splitting_mm_per_s": -0.14, "Vzz_1e21_V_per_m2": -1.36, "asymmetry": 0, "Vzz_axis": "along c (towards a neighbouring Sc)"}}}, "ground_state": {"method": "r²SCAN", "program": "dft", "energy_above_hull_meV_per_atom": 21, "magnetic_order": "none"}, "notes_on_the_results": {"notes": ["The parameters are for atoms at rest. Velocities are for the γ ray of 77.3 keV. The splitting has the sign of eQVzz, for the ground level's tabulated quadrupole moment Q of +547 mb (Stone, IAEA, INDC(NDS)-0833, 2021).", "At Au the isomer shift comes out as +5.05 mm/s.", "By Löwdin's projections in the DFT code, Au's d orbitals hold 9.55 electrons, and dxy + dx²−y² − (dxz + dyz)/2 − dz² is 0.00, with z along the axis of Vzz. These counts move charge from anions to cations, so they compare only between sites with like neighbours, and to about 0.03 electron. A positive imbalance makes Vzz more positive, but uneven p orbitals, which aren't counted, often outweigh it.", "The isomer shift is against a source in Pt, from the density at the nucleus by a straight line that is fitted to the measured shifts of 12 sites. It misses those by nearly a fifth of their range, so the shift isn't given as a value."]}, "run_times": {"this_property": ["r²SCAN single point with electric field gradients (7 atoms, 2,916 k-points): 2.1 min on 4 vCPUs (Intel Xeon).", "r²SCAN single point with electric field gradients on a coarser k-mesh as a check (7 atoms, 1,372 k-points): 49 s on 4 vCPUs (Intel Xeon).", "r²SCAN single point (7 atoms, 864 k-points): 19 s on 4 vCPUs (AMD EPYC).", "Together these used 13 vCPU-minutes."]}}